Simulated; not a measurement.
{"formula": "TaAl3", "space_group": "I4/mmm", "property": "relaxed structure and ground state", "method": {"name": "PBEsol", "program": "dft", "in_general": "The crystal is relaxed with density functional theory in a plane-wave PAW code, using PBEsol, a GGA functional, with spin. DFT starts from a learned potential's guess (PET-MAD or PET-OMat) where that lies near the starting structure, and from the starting structure too where the guess goes far. A few collinear magnetic orders are tried wherever a moment survives, and the relaxation keeps the starting symmetry unless such an order lowers it. All this is at 0 K, for perfectly ordered crystals, without zero-point energy, spin–orbit coupling, a Hubbard U or long-range dispersion forces."}, "values": {"volume_Å3_per_atom": 15.58, "density_g_per_cm3": 6.98, "formation_energy_eV_per_atom": -0.318, "band_gap_eV": 0.0, "magnetic_order": "none"}, "structure": {"cell": {"a": 3.829, "c": 8.502}, "sites": [["Ta", "2a", 0, 0, 0], ["Al", "2b", 0, 0, 0.5], ["Al", "4d", 0, 0.5, 0.25]], "relaxed_in": "PBEsol", "starting_structure": "a measured one from the Crystallography Open Database", "before_relaxation": {"space_group": "I4/mmm", "cell": {"a": 3.841, "c": 8.54}, "sites": [["Ta", "2a", 0, 0, 0], ["Al", "2b", 0, 0, 0.5], ["Al", "4d", 0, 0.5, 0.25]]}}, "measured": ["Measured at an unlisted temperature: a = 3.841 Å and c = 8.540 Å (Condron et al., Inorganic Chemistry, 2003; COD 4312726). The relaxed volume is 1.1% smaller."], "notes_on_the_results": {"notes": ["Relaxed TaAl₃: space group I4/mmm, 4 atoms in the primitive cell, 15.58 Å³ per atom, 6.98 g/cm³", "Neighbours: Ta has 12 Al (4 at 2.71 and 8 at 2.86 Å) [cuboctahedron]. Al1 has 4 Ta at 2.71 Å and 8 Al at 2.86 Å [cuboctahedron]. Al2 has 8 Al (4 at 2.71 and 4 at 2.86 Å) and 4 Ta at 2.86 Å [cuboctahedron]. The shortest Ta–Ta distance is 3.83 Å.", "Formation energy: −0.318 eV per atom, from bcc Ta (space group Im-3m) and fcc Al (space group Fm-3m).", "Magnetism: no moments survive from a start with parallel spins.", "Band gap (PBEsol): none, as the valence and conduction bands overlap, by at least 0.51 eV. The density of states at the Fermi level, averaged over about 0.1 eV, is 0.17 per eV per atom."]}, "run_times": {"this_calculation": ["PBEsol single point, 3 runs (4 atoms): from 3 s (147 k-points, spin-polarised) to 3 s (512 k-points, light settings) on 4 vCPUs (AMD EPYC), summing to 9 s.", "PBEsol relaxation, 2 runs (4 atoms, 5 steps): 4 s (600 k-points) and 15 s (3,456 k-points) on 4 vCPUs (AMD EPYC).", "PBEsol single point with band energies, 4 runs (4 atoms, 800 k-points): from 4 s (bands at 301 k-points) to 6 s (bands at 6 k-points) on 4 vCPUs (AMD EPYC), summing to 22 s.", "Together these used 3.3 vCPU-minutes."]}}